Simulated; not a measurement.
{"formula": "Ba6Sb2AsI3", "space_group": "C2/m", "property": "relaxed structure and formation energy", "method": {"name": "r²SCAN+rVV10", "program": "dft"}, "notes": ["A learned potential took the relaxation's first steps, and DFT finished it. No distortion of lower symmetry was looked for, except any that an order of spins or orbitals brings, so the crystal may be unstable against one.", "The values with spin–orbit coupling rest on a further run, with no atom moved. All the others leave it out.", "The hull is built from a list of measured and predicted phases of these elements, in the same method. Most of those were relaxed by a learned potential and then loosely by DFT, which in a few left the potential's cell as it was.", "A label such as Ba1 counts that element's sites, in the structure's order.", "The formation energy is relative to bcc Ba, rhombohedral Sb, grey As and solid I₂.", "Our list of phases has no other structure of this formula, so none was compared.", "The gap in r²SCAN+rVV10 is typically 20 to 30% too narrow, by our tests."], "values": {"formation_energy_eV_per_atom": -1.695, "energy_above_hull_meV_per_atom": 3, "cohesive_energy_eV_per_atom": 3.89, "band_gap_eV": 1.21, "gap_is_direct": false, "least_direct_gap_eV": 1.28, "density_g_per_cm3": 4.8, "volume_Å3_per_atom": 43.91, "magnetic_order": "none", "formation_energy_with_spin_orbit_eV_per_atom": -1.69, "band_gap_with_spin_orbit_eV": 1.13, "least_direct_gap_with_spin_orbit_eV": 1.21, "dimensions_of_bonding": 3, "is_polar": false, "nearest_neighbours_Å": {"Ba–As": 3.28, "Ba–Sb": 3.41, "Ba–I": 3.67}, "neighbours": {"Ba1": "1 As at 3.28 Å, 2 Sb at 3.41 Å and 3 I (2 at 3.69 and 1 at 3.79 Å) [BaAsI₃, all to one side, with angles of 84, 86, 92 and 174°]", "Ba2": "1 As at 3.28 Å, 2 Sb at 3.41 Å and 3 I (2 at 3.67 and 1 at 3.77 Å) [BaAsI₃, all to one side, with angles of 83, 86, 92 and 174°]", "Sb": "6 Ba at 3.41 Å [octahedron, angles 82 to 96°]", "As": "6 Ba at 3.28 Å [AsBa₆ octahedron, angles 86 to 94°]", "I1": "6 Ba (4 at 3.67 and 2 at 3.79 Å) [IBa₆ octahedron, angles 82 to 98°]", "I2": "6 Ba (2 at 3.67, 2 at 3.69 and 2 at 3.77 Å) [IBa₆ octahedron, angles 81 to 97°]"}, "lowest_mixture_of_other_formulas": [{"formula": "Ba2SbI", "space_group": "R-3m", "share_of_atoms": 0.667, "formation_energy_eV_per_atom": -1.67, "structure_is_from": "OQMD"}, {"formula": "Ba2AsI", "space_group": "R-3m", "share_of_atoms": 0.333, "formation_energy_eV_per_atom": -1.756, "structure_is_by_analogy": true}], "energy_above_that_mixture_meV_per_atom": 3}, "structure": {"cell": {"a": 8.61, "b": 14.912, "c": 8.695, "beta": 109.29}, "sites": [["Ba", "4i", 0.2499, 0, 0.7861], ["Ba", "8j", 0.2321, 0.1607, 0.214], ["Sb", "4g", 0, 0.3334, 0], ["As", "2a", 0, 0, 0], ["I", "2d", 0, 0.5, 0.5], ["I", "4h", 0, 0.1688, 0.5]], "relaxed_in": "r²SCAN+rVV10", "before_relaxation": {"source": "a calculated one from the Alexandria database", "space_group": "C2/m", "cell": {"a": 8.68, "b": 15.033, "c": 8.907, "beta": 108.96}, "sites": [["Ba", "4i", 0.25, 0, 0.7887], ["Ba", "8j", 0.2309, 0.1603, 0.2115], ["Sb", "4g", 0, 0.3334, 0], ["As", "2a", 0, 0, 0], ["I", "2d", 0, 0.5, 0.5], ["I", "4h", 0, 0.1678, 0.5]]}}, "notes_on_the_results": {"notes": ["Through its 1 As and 3 I, each Ba shares edges with 5 Ba, and corners with 10 Ba (Ba–As/I–Ba 85 to 180°). That count leaves out Sb.", "No moments survive from a start with parallel spins.", "The band gap is indirect, from a point near k = (0.67, 0, −0.33) to the zone-boundary point k = (0.5, 0.5, −0.5). At their nearest, the two edges' k-points lie 0.30 Å⁻¹ apart. The least direct gap lies at the zone-boundary point k = (0, 1, 0). Here k is in the reciprocal axes of the conventional cell."], "on_the_method": {"known_error": "On compounds with a large volume per atom in our tests, it missed measured formation enthalpies by 0.06 eV per atom and volumes by 1.7% on average. Its competing phases and elements may have used any of our builds. Put on one zero, their energies agreed within 0.13 meV per atom in nine of ten, but about one magnetic run in fifty ended in another state."}}, "run_times": {"relaxation_and_ground_state": ["The learned potential PET-MAD, first guess at the structure, which DFT may not use (12 atoms): 12 s on 4 vCPUs (AMD EPYC).", "r²SCAN+rVV10 single point (12 atoms, 3×3×3 k-mesh, spin-polarised): 18 s on 16 vCPUs (Intel Xeon).", "r²SCAN+rVV10 single point (12 atoms, 16 k-points): 16 s on 4 vCPUs (Intel Xeon).", "r²SCAN+rVV10 relaxation, 2 runs (12 atoms): 13 s (3×3×3 k-mesh, 5 steps) and 22 s (84 k-points, 2 steps) on 16 vCPUs (Intel Xeon).", "r²SCAN+rVV10 single point with band energies, 4 runs (12 atoms, 3×3×3 k-mesh): from 10 s (bands at 15 k-points) to 19 s (bands at 29 k-points) on 16 vCPUs (Intel Xeon), summing to 58 s.", "r²SCAN+rVV10+SOC single point with band energies (12 atoms, 16 k-points, bands at 11 k-points): 9 s on 16 vCPUs (AMD EPYC).", "Together these used 34 vCPU-minutes."]}}